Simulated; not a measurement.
{"formula": "NaVO2(IO3)2·H2O", "space_group": "P2_1", "property": "one free layer's structure and bands, and the energy to peel it off the crystal", "method": {"name": "r²SCAN+rVV10, with HSE06 for the gap that is marked so", "program": "dft", "known_error": "In our tests its exfoliation energies lay within the wide scatter of measurements for three crystals and 35% under the one measurement for a fourth, the gaps of 11 monolayers were on average a fifth narrower than tunnelling spectra give on a substrate (which itself narrows them), and the ionisation energies of three dichalcogenides were within 0.15 eV of the usual values on a substrate, so that with the narrow gaps their affinities came out 0.4 to 0.6 eV too large, while wide-gap BN's ionisation energy was 1.5 eV too small. Those tests were all without HSE06."}, "notes": ["The layers touch through hydrogen atoms and may be held by hydrogen bonds, which hold none of the crystals in our tests.", "X lies along the layer's a, and Y along its b.", "Here k is in the reciprocal vectors of the layer's cell.", "The layer's other figures leave out spin–orbit coupling.", "The shortest contact between the crystal's layers is H–O.", "The layer was relaxed with about 14 Å of vacuum between its images, keeping its symmetry, and wasn't tested for distortions or unstable vibrations. Its cell is converged to about 0.3% by its stress, with any steps made between relaxations in fixed cells.", "The space group and the ground state are the bulk crystal's, as are the sizes of the errors in the later notes, though their warnings about the method hold for the layer too.", "The remaining notes are on the crystal's structure and ground state.", "In a chromate or an alkali metal's vanadate, the gap in r²SCAN+rVV10 can be too wide, as four were by 15 to 23% in our tests."], "structure": {"free_layer": {"layer_group_in_its_standard_setting": "p2_111", "cell": {"a": 4.786, "b": 9.186, "gamma": 90.0}, "columns": ["element", "x", "y", "height_Å"], "atoms": [["Na", 0.5439, 0.0867, -1.421], ["Na", 0.0439, 0.9133, 1.421], ["V", 0.5527, 0.7636, -1.033], ["V", 0.0527, 0.2364, 1.033], ["H", 0.3563, 0.2858, -3.092], ["H", 0.1008, 0.1702, -2.989], ["H", 0.6008, 0.8298, 2.989], ["H", 0.8563, 0.7142, 3.092], ["I", 0.9111, 0.8453, -3.853], ["I", 0.8762, 0.4379, -1.631], ["I", 0.3762, 0.5621, 1.631], ["I", 0.4111, 0.1547, 3.853], ["O", 0.6102, 0.8286, -4.872], ["O", 0.8583, 0.0223, -3.129], ["O", 0.6818, 0.3854, -3.057], ["O", 0.2165, 0.2414, -2.509], ["O", 0.8082, 0.7138, -2.484], ["O", 0.3258, 0.851, -1.938], ["O", 0.6024, 0.5489, -0.773], ["O", 0.8011, 0.2813, -0.518], ["O", 0.7418, 0.8861, -0.31], ["O", 0.2418, 0.1139, 0.31], ["O", 0.301, 0.7187, 0.518], ["O", 0.1024, 0.4511, 0.773], ["O", 0.8258, 0.149, 1.938], ["O", 0.3082, 0.2862, 2.484], ["O", 0.7165, 0.7586, 2.509], ["O", 0.1818, 0.6146, 3.057], ["O", 0.3584, 0.9777, 3.129], ["O", 0.1102, 0.1714, 4.872]], "relaxed_in": "r²SCAN+rVV10"}, "bulk_crystal": {"cell": {"a": 8.95, "b": 5.051, "c": 9.108, "beta": 111.42}, "sites": [["Na", "2a", 0.0377, 0, 0.3204], ["V", "2a", 0.2731, 0.4774, 0.618], ["H", "2a", 0.0308, 0.4776, 0.1634], ["H", "2a", 0.1178, 0.2922, 0.0835], ["I", "2a", 0.324, 0.0665, 0.9385], ["I", "2a", 0.3729, 0.6463, 0.3114], ["O", "2a", 0.1176, 0.3446, 0.1868], ["O", "2a", 0.1187, 0.2928, 0.5336], ["O", "2a", 0.1227, 0.2002, 0.8806], ["O", "2a", 0.2174, 0.7008, 0.7181], ["O", "2a", 0.2487, 0.8493, 0.1523], ["O", "2a", 0.2558, 0.713, 0.4388], ["O", "2a", 0.3909, 0.2371, 0.7877], ["O", "2a", 0.4242, 0.3062, 0.0888], ["O", "2a", 0.479, 0.4078, 0.5813]], "relaxed_in": "r²SCAN+rVV10", "starting_structure": "a calculated one from the Materials Project"}}, "values": {"exfoliation_energy_meV_per_Å2": 54.0, "exfoliation_energy_meV_per_atom": 81, "exfoliation_energy_without_relaxing_the_layer_meV_per_Å2": 70.2, "layer_band_gap_eV": 3.47, "layer_gap_is_direct": null, "layer_least_direct_gap_eV": 3.47, "layer_least_direct_gap_at": "a point near X", "layer_band_gap_hse06_eV": 4.64, "layer_band_gap_with_spin_orbit_eV": 3.45, "layer_ionisation_energy_eV": 7.7, "layer_electron_affinity_eV": 4.23, "layer_magnetic_order": "none", "layer_thickness_between_outermost_nuclei_Å": 9.74, "layer_strain_when_freed_percent": {"least": -5.2, "greatest": 2.6}, "layer_spacing_in_the_crystal_Å": 8.48, "shortest_contact_between_layers_Å": 1.92}, "ground_state": {"method": "r²SCAN+rVV10", "program": "dft", "energy_above_hull_meV_per_atom": 0, "magnetic_order": "none"}, "notes_on_the_results": {"notes": ["The layer changes its shape when it's freed, with atoms moving by up to 0.7 Å.", "The layer's gap comes out indirect, with its valence top at a point near X and its conduction bottom at a point near k = (0.43, 0.5), but by under 0.1 eV, too little for the method to settle.", "In HSE06, by the DFT code, at the same positions and without spin–orbit coupling, the layer's gap is 4.64 eV, direct or nearly so. The crystal's gap in HSE06 is 4.42 eV.", "In the DFT code's r²SCAN+rVV10, the layer's gap is 3.45 eV with spin–orbit coupling and 3.47 eV without."]}, "run_times": {"this_property": ["r²SCAN+rVV10 single point, 12 runs (30 atoms): from 14 s to 24 s (both of those: 60 k-points) on 16 vCPUs (AMD EPYC), summing to 3.6 min.", "r²SCAN+rVV10 single point (30 atoms, 8 k-points, cell with vacuum): 28 s on 4 vCPUs (AMD EPYC).", "r²SCAN+rVV10 relaxation in a fixed cell, 8 runs (30 atoms): from 19 s (15 k-points, cell with vacuum, 10 steps) to 74 s (60 k-points, 14 steps) on 16 vCPUs (AMD EPYC), summing to 4.6 min.", "r²SCAN+rVV10 single point with band energies, 10 runs (30 atoms, 15 k-points, cell with vacuum): from 34 s (bands at 28 k-points) to 46 s (bands at 39 k-points) on 16 vCPUs (AMD EPYC), summing to 6.8 min.", "HSE06 single point with band energies (30 atoms, 6 k-points, bands at 2 k-points, cell with vacuum): 39 s on 32 vCPUs (AMD EPYC).", "HSE06 single point with band energies (30 atoms, 18 k-points, bands at 3 k-points): 30 s on 16 vCPUs (AMD EPYC).", "r²SCAN+rVV10+SOC single point with band energies (30 atoms, 8 k-points, bands at 14 k-points, cell with vacuum): 58 s on 16 vCPUs (AMD EPYC).", "Together these used 4.8 vCPU-hours."]}}